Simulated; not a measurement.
{"property": "core-level binding energies and their shifts (XPS)", "surface": "bare CoSi₂(111), ending in a Si–Co–Si trilayer", "species": "SiH2(NHtBu)2 (bis(tert-butylamino)silane), after a reaction on the surface. It is split into C8H21N2Si (bonded to the surface's Co and Si) and H (bonded to the surface's Co and Si). Within the adsorbate 1 Si–H bond opened.", "structure_from": "r²SCAN+rVV10 in our DFT code relaxed it, after a search with a learned potential. That search was for the whole adsorbate and met this product on the way, so other products may lie lower, and the barrier to it wasn't calculated. In that functional it lies at -2.86 eV from the clean slab and the free adsorbate.", "series": ["Core levels of the products of the adsorption of the disubstituted silanes, SiH2X2, on bare CoSi₂(111), ending in a Si–Co–Si trilayer, changing the group X", "Core levels of the products of the adsorption of SiH2(NHtBu)2 on bare silicides and aluminides, changing the compound"], "slab": "The slab was cut from the bulk crystal, with 3 Si–Co–Si trilayers. The lowest is held at the bulk's places. Here its cell has 55 Si, 27 Co, 22 H, 8 C and 2 N in all, on 1.10 nm², which makes 0.91 of the added species per nm².", "definition": "A binding energy is the energy that takes one electron out of that atom's core shell, with the other electrons relaxed and the nuclei held, as in the main line of an X-ray photoelectron spectrum (XPS). It counts from the Fermi level. For a shift from a gas, the clean face's work function is added. A shift is this line less the other, so that a positive one is a higher binding energy. Its initial-state part is the change in the depth of the shell's Kohn–Sham level without a hole, and its final-state part is the rest, which is negative where the hole is better screened. Satellites, multiplets and vibrations are left out.", "method": "Plane-wave PAW DFT in VASP 6.6.1, in r²SCAN, RPBE and PBEsol, all on that one structure, with a cutoff of 450 eV, real-space projectors, Gaussian smearing of 0.15 eV, a shifted 3×3 mesh, and the Coulomb kernel cut off across the vacuum. The PAW files are Si_GW, Co, H, C and N_GW. Each energy is the difference of two self-consistent total energies, with and without the hole (ΔSCF). The hole is spherical and has no spin, and the rest of the core is frozen. The runs have no spin. The electron goes to the Fermi level. Our own classical correction, for a charge and its mirror image with the calculated dipole, takes out the repulsion of the hole's periodic images. Charges are Bader's, from critic2, and count the hole's own. They're only a rough guide to a shift, since a hole makes its atom's basin swell, and the border between two atoms of one element moves easily. So a species' gain of Bader electrons overstates what the hole draws from the slab, most of all where its atom is bonded to the surface. A bond here is a distance within about 0.4 Å of the sum of two covalent radii. For H that is 0.3 Å, so a line's fragment may be named without an H that bridges to the surface.", "scale": "The calculation gives only differences, so each functional is made to match one measured line of each element, which no shift depends on: Si 2p3/2 at 107.1 eV in SiH4 gas (our estimate from the 107.3 eV that Ozaki et al., 2016 give for Si 2p, which we take for the doublet's centre); N 1s at 405.52 eV in NH3 gas (as given by Jana and Herbert, 2023); C 1s at 290.84 eV in CH4 gas (as given by Wang and Chong, 2025); Co 2p3/2 at 778.06 eV from the Fermi level in CoTe₂ (as given by Shelke et al., 2025).", "known_errors": "Our lab check was on faces of metals, clean and with atoms or small molecules. r²SCAN missed 19 measured shifts of the substrate's own top atoms by 0.07 eV on average, or 20% of their mean size (RPBE by 0.06 eV and PBEsol by 0.06 eV), and by 0.1 at most, and had the right sign in 15 of the 15 of 0.2 eV or more. It missed 34 binding energies by 0.20 eV on average, or 0.05% (RPBE by 0.26 eV and PBEsol by 0.27 eV), and by 0.7 at most. In a change of those from one species or surface to another it missed by 0.29 eV, or 23% of the changes' mean size. That met our own marks. It had no case like this one, with such a species on this sort of substrate, so these values' errors may be larger. The scale of Co is set in a metallic crystal, and carries over to other materials less well. On such scales r²SCAN's binding energies of gases were off from measurements by -0.1 to +0.1 eV for Sn, -1.2 to -0.3 eV for Ti, -1.1 to -0.3 eV for Cr, +0.3 to +0.4 eV for Fe and +0.2 to +0.9 eV for Co (at most 0.3%), and no other element was tested. A distance between such a line and another element's has that error too, and shifts between like compounds should be surer. On the molecules by which we chose the PAW files, r²SCAN's shifts differed on average from those of all-electron PySCF, whose whole core relaxes, by 0.18 eV for Si (7%; 6 molecules; 0.11 eV in the final-state part alone), 0.04 eV for N (1%; 8 molecules; 0.02 eV in the final-state part alone), 0.05 eV for C (1%; 10 molecules; 0.03 eV in the final-state part alone) and 0.04 eV for Co (5%; 2 molecules; 0.17 eV in the final-state part alone). In tests on Al, Cu or Ru, a line moved by 0.02 eV on average and 0.07 at most with the holes twice as far apart, at the same coverage (6 holes, in PBEsol); by 0.01 eV on average and 0.02 at most with a finer k-mesh (6 holes, in PBEsol); by 0.04 eV on average and 0.14 at most with a cutoff of 600 eV and exact projectors (6 holes, in r²SCAN). At the top of a tall species the holes' distance moved one by 0.11 eV. No thicker slab of a metal was tested. No shift of a surface species from a free molecule was checked against measurements, and such a one also has the error of the face's vacuum level. The lines are for this coverage, and include the field of the species in the other cells. In three PBEsol tests outside metals, a quarter of the coverage moved a line by 0.14 to 0.37 eV, or 14 to 27% of the species' change to the vacuum level. A line also depends on its structure: bonds 0.02 Å shorter moved one molecule's Hf 4f by 0.22 eV.", "substrate": {"about": "Its own lines are of a hole in a supercell of 81 atoms of the bulk crystal, at the slab's calculated lattice. The scales' crystals have lattices of their own, so even a pure metal's line can differ a little from the one that sets its scale.", "binding_energy_eV": {"Co 2p3/2": {"r²SCAN": 778.54, "RPBE": 778.61, "PBEsol": 778.59}, "Si 2p3/2": {"r²SCAN": 99.39, "RPBE": 99.5, "PBEsol": 99.58}}, "clean_face's_work_function_eV": {"r²SCAN": 5.29, "RPBE": 5.06, "PBEsol": 5.2}, "work_function_with_the_species_in_r²SCAN_eV": 3.94}, "lines": [{"line": "Si 2p3/2", "atom": "Si1", "which_is": "Si in C8H21N2Si, bonded to H and 2 N, and to Co of the surface", "atoms_like_it_with_itself": 1, "bond_lengths_ang": {"H": [1.48], "N": [1.71, 1.89], "surface Co": [2.28]}, "height_over_the_clean_face's_outermost_heavy_atom_ang": 1.8, "binding_energy_eV": {"r²SCAN": 100.3, "RPBE": 100.33, "PBEsol": 100.34}, "shifts": [{"from": "the substrate's own line", "eV": {"r²SCAN": 0.91, "RPBE": 0.83, "PBEsol": 0.77}, "initial-state_part_in_r²SCAN_eV": 0.11, "final-state_part_in_r²SCAN_eV": 0.8}, {"from": "free SiH2(NHtBu)2's Si bonded to 2 H and 2 N", "eV": {"r²SCAN": -0.68, "RPBE": -0.78, "PBEsol": -0.67}, "initial-state_part_in_r²SCAN_eV": 1.94, "final-state_part_in_r²SCAN_eV": -2.62}], "in_r²SCAN": {"bader_charge_without_and_with_the_hole_e": [2.19, 1.57], "species'_gain_of_bader_electrons_with_the_hole": 0.96, "correction_for_the_hole's_images_already_included_eV": -0.02}}, {"line": "N 1s", "atom": "N2", "which_is": "N in C8H21N2Si, bonded to H, C and Si, and to Si of the surface", "atoms_like_it_with_itself": 1, "bond_lengths_ang": {"H": [1.03], "C": [1.52], "Si": [1.89], "surface Si": [1.96]}, "height_over_the_clean_face's_outermost_heavy_atom_ang": 2.0, "binding_energy_eV": {"r²SCAN": 398.83, "RPBE": 398.86, "PBEsol": 398.95}, "shifts": [{"from": "free SiH2(NHtBu)2's N bonded to H, C and Si", "eV": {"r²SCAN": 0.56, "RPBE": 0.43, "PBEsol": 0.48}, "initial-state_part_in_r²SCAN_eV": 3.22, "final-state_part_in_r²SCAN_eV": -2.66}], "in_r²SCAN": {"bader_charge_without_and_with_the_hole_e": [-1.62, -1.44], "species'_gain_of_bader_electrons_with_the_hole": 0.53, "correction_for_the_hole's_images_already_included_eV": -0.03}}, {"line": "C 1s", "atom": "C3", "which_is": "C in C8H21N2Si, bonded to N and 3 C", "atoms_like_it_with_itself": 1, "bond_lengths_ang": {"N": [1.48], "C": [1.52, 1.53, 1.53]}, "height_over_the_clean_face's_outermost_heavy_atom_ang": 4.0, "doubt": "With a hole in every cell the work function is under 2 eV, so the species probably draws too many electrons. In one such test, putting the holes twice as far apart cut those by 30%, and the line by 0.11 eV. The hole draws much of an electron from the slab, although it lies over 4 Å above the surface. That state may be weak in a spectrum, whose main line would then lie higher.", "binding_energy_eV": {"r²SCAN": 286.11, "RPBE": 286.17, "PBEsol": 286.26}, "shifts": [{"from": "free SiH2(NHtBu)2's C bonded to N and 3 C", "eV": {"r²SCAN": 0.0, "RPBE": -0.1, "PBEsol": -0.05}, "initial-state_part_in_r²SCAN_eV": 1.39, "final-state_part_in_r²SCAN_eV": -1.39}], "in_r²SCAN": {"bader_charge_without_and_with_the_hole_e": [0.43, -0.68], "species'_gain_of_bader_electrons_with_the_hole": 0.46, "correction_for_the_hole's_images_already_included_eV": -0.26}}, {"line": "C 1s", "atom": "C4", "which_is": "C in C8H21N2Si, bonded to 3 C and N", "atoms_like_it_with_itself": 1, "bond_lengths_ang": {"C": [1.52, 1.52, 1.53], "N": [1.52]}, "height_over_the_clean_face's_outermost_heavy_atom_ang": 3.2, "binding_energy_eV": {"r²SCAN": 286.1, "RPBE": 286.14, "PBEsol": 286.23}, "shifts": [{"from": "free SiH2(NHtBu)2's C bonded to N and 3 C", "eV": {"r²SCAN": -0.01, "RPBE": -0.14, "PBEsol": -0.08}, "initial-state_part_in_r²SCAN_eV": 1.78, "final-state_part_in_r²SCAN_eV": -1.79}], "in_r²SCAN": {"bader_charge_without_and_with_the_hole_e": [0.33, -0.74], "species'_gain_of_bader_electrons_with_the_hole": 0.47, "correction_for_the_hole's_images_already_included_eV": -0.11}}, {"line": "N 1s", "atom": "N5", "which_is": "N in C8H21N2Si, bonded to H, C and Si", "atoms_like_it_with_itself": 1, "bond_lengths_ang": {"H": [1.01], "C": [1.48], "Si": [1.71]}, "height_over_the_clean_face's_outermost_heavy_atom_ang": 2.8, "binding_energy_eV": {"r²SCAN": 397.78, "RPBE": 397.83, "PBEsol": 397.94}, "shifts": [{"from": "free SiH2(NHtBu)2's N bonded to H, C and Si", "eV": {"r²SCAN": -0.48, "RPBE": -0.6, "PBEsol": -0.52}, "initial-state_part_in_r²SCAN_eV": 1.59, "final-state_part_in_r²SCAN_eV": -2.07}], "in_r²SCAN": {"bader_charge_without_and_with_the_hole_e": [-1.59, -1.4], "species'_gain_of_bader_electrons_with_the_hole": 0.55, "correction_for_the_hole's_images_already_included_eV": -0.1}}, {"line": "C 1s", "atom": "C6", "which_is": "C in C8H21N2Si, bonded to 3 H and C", "atoms_like_it_with_itself": 6, "bond_lengths_ang": {"H": [1.09, 1.09, 1.09], "C": [1.52]}, "height_over_the_clean_face's_outermost_heavy_atom_ang": 3.5, "binding_energy_eV": {"r²SCAN": 284.66, "RPBE": 284.75, "PBEsol": 284.71}, "shifts": [{"from": "free SiH2(NHtBu)2's C bonded to 3 H and C", "eV": {"r²SCAN": -0.21, "RPBE": -0.31, "PBEsol": -0.27}, "initial-state_part_in_r²SCAN_eV": 1.36, "final-state_part_in_r²SCAN_eV": -1.57}], "in_r²SCAN": {"bader_charge_without_and_with_the_hole_e": [0.0, -1.11], "species'_gain_of_bader_electrons_with_the_hole": 0.42, "range_of_the_like_atoms'_initial-state_shifts_from_this_one_eV": [-0.19, 0.27], "correction_for_the_hole's_images_already_included_eV": -0.15}}, {"line": "Co 2p3/2", "atom": "Co7", "which_is": "surface Co bonded to 7 Si, and to Si of the species", "atoms_like_it_with_itself": 1, "bond_lengths_ang": {"Si": "2.22 to 2.41", "species Si": [2.28]}, "height_over_the_clean_face's_outermost_heavy_atom_ang": -0.5, "binding_energy_eV": {"r²SCAN": 778.73, "RPBE": 778.77, "PBEsol": 778.75}, "shifts": [{"from": "the substrate's own line", "eV": {"r²SCAN": 0.19, "RPBE": 0.16, "PBEsol": 0.15}, "initial-state_part_in_r²SCAN_eV": 0.23, "final-state_part_in_r²SCAN_eV": -0.04}], "in_r²SCAN": {"bader_charge_without_and_with_the_hole_e": [-1.2, -0.89], "correction_for_the_hole's_images_already_included_eV": 0.0}}, {"line": "Si 2p3/2", "atom": "Si8", "which_is": "surface Si bonded to 3 Co and Si, and to N of the species", "atoms_like_it_with_itself": 1, "bond_lengths_ang": {"Co": [2.27, 2.3, 2.31], "Si": [2.61], "species N": [1.96]}, "height_over_the_clean_face's_outermost_heavy_atom_ang": 0.1, "binding_energy_eV": {"r²SCAN": 99.52, "RPBE": 99.61, "PBEsol": 99.7}, "shifts": [{"from": "the substrate's own line", "eV": {"r²SCAN": 0.13, "RPBE": 0.11, "PBEsol": 0.13}, "initial-state_part_in_r²SCAN_eV": 0.17, "final-state_part_in_r²SCAN_eV": -0.04}], "in_r²SCAN": {"bader_charge_without_and_with_the_hole_e": [0.93, 0.07], "correction_for_the_hole's_images_already_included_eV": 0.0}}, {"line": "Co 2p3/2", "atom": "Co9", "which_is": "surface Co bonded to H and 7 Si", "atoms_like_it_with_itself": 1, "bond_lengths_ang": {"H": [1.6], "Si": "2.23 to 2.38"}, "height_over_the_clean_face's_outermost_heavy_atom_ang": -0.6, "binding_energy_eV": {"r²SCAN": 778.49, "RPBE": 778.54, "PBEsol": 778.54}, "shifts": [{"from": "the substrate's own line", "eV": {"r²SCAN": -0.05, "RPBE": -0.06, "PBEsol": -0.06}, "initial-state_part_in_r²SCAN_eV": 0.08, "final-state_part_in_r²SCAN_eV": -0.13}], "in_r²SCAN": {"bader_charge_without_and_with_the_hole_e": [-0.96, -0.69], "correction_for_the_hole's_images_already_included_eV": 0.0}}, {"line": "Si 2p3/2", "atom": "Si10", "which_is": "surface Si bonded to H, 3 Co and 3 Si", "atoms_like_it_with_itself": 1, "bond_lengths_ang": {"H": [1.7], "Co": [2.19, 2.22, 2.23], "Si": [2.55, 2.58, 2.61]}, "height_over_the_clean_face's_outermost_heavy_atom_ang": -0.1, "binding_energy_eV": {"r²SCAN": 99.11, "RPBE": 99.21, "PBEsol": 99.3}, "shifts": [{"from": "the substrate's own line", "eV": {"r²SCAN": -0.28, "RPBE": -0.29, "PBEsol": -0.28}, "initial-state_part_in_r²SCAN_eV": -0.13, "final-state_part_in_r²SCAN_eV": -0.15}], "in_r²SCAN": {"bader_charge_without_and_with_the_hole_e": [0.91, -0.23], "correction_for_the_hole's_images_already_included_eV": 0.0}}], "agreement_of_the_functionals": {"shifts_whose_sign_they_agree_on": 8, "shifts_whose_sign_they_disagree_on": 0, "other_shifts_within_0.1_eV_of_zero_in_one_or_more": 3, "their_mean_span": "0.08 eV, or 26% of the shifts' mean size"}, "clean_face's_top_atoms'_binding_energies_in_r²SCAN_eV": ["Si bonded to 3 Co and 3 Si, 0.0 Å deep: 98.54", "Co bonded to 7 Si, 0.7 Å deep: 778.24", "Si bonded to 4 Co and 3 Si, 1.4 Å deep: 99.23", "Si bonded to 4 Co, 2.9 Å deep: 99.33"], "structure": {"about": "In Å, with z along the outward normal. The atoms with lines are numbered, and the rest of the species and the slab's nearest atoms follow.", "cell_ang": [[11.259, 0.0, 0.0], [-5.629, 9.75, 0.0], [0.0, 0.0, 24.0]], "atoms": ["Si1 0.00 0.00 0.00", "N2 0.81 1.70 0.19", "C3 0.08 -1.90 2.26", "C4 0.65 2.60 1.40", "N5 0.56 -1.27 1.01", "C6 -0.82 2.82 1.72", "Co7 0.31 -0.12 -2.25", "Si8 0.38 2.12 -1.68", "Co9 -1.52 -3.36 -2.32", "Si10 -1.60 -1.18 -1.83", "H -1.33 0.40 0.53", "C -0.34 -3.34 1.94", "C 1.24 -1.94 3.27", "C -1.11 -1.15 2.84", "H -0.64 -3.86 2.86", "H -1.18 -3.35 1.24", "H 0.49 -3.89 1.49", "H 1.56 -0.93 3.53", "H 0.93 -2.45 4.18", "H 2.09 -2.47 2.84", "H -1.42 -1.64 3.77", "H -1.95 -1.15 2.15", "H -0.86 -0.12 3.09", "H 1.27 -1.85 0.58", "C 1.37 1.92 2.56", "C 1.31 3.94 1.11", "H -1.36 3.18 0.84", "H -1.31 1.91 2.06", "H -0.90 3.57 2.50", "H 0.95 0.94 2.76", "H 2.43 1.80 2.35", "H 1.27 2.53 3.46", "H 0.77 4.48 0.33", "H 2.35 3.82 0.80", "H 1.29 4.56 2.01", "H 1.82 1.54 0.08", "H -1.58 -2.61 -0.91", "Co -3.41 -0.11 -2.44", "Si -3.42 -4.45 -1.89", "Co -1.50 3.14 -2.41", "Si 2.26 -1.19 -1.78", "Si 0.39 -4.46 -1.76", "Co 2.24 3.15 -2.56", "Si -1.49 -5.50 -3.22", "Si 0.35 -2.27 -3.20", "Si 2.18 0.95 -3.17", "Si -1.53 1.00 -3.21", "Si -1.53 -3.35 -4.69", "Si -3.42 -2.26 -3.24", "Si 0.34 -0.10 -4.67", "Si 0.33 4.24 -3.21", "Si 4.12 2.07 -1.82", "Si 4.10 -4.42 -1.74", "Co -5.28 -3.34 -2.43", "Co 2.22 -3.34 -2.38", "Si -3.40 2.06 -1.76", "Si -3.41 -0.10 -4.73"]}, "run_times": ["the ground state of a slab in VASP, in PBEsol and then RPBE and then r²SCAN (114 atoms): 1,939 s on 16 vCPUs (AMD EPYC).", "a core hole of a slab in VASP, in PBEsol and then RPBE and then r²SCAN, 10 runs (114 atoms): 1,643 to 2,072 s each on 16 vCPUs (AMD EPYC, Intel Xeon)."]}